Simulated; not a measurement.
{"formula": "Sr3Mn2RhO9", "space_group": "P-3m1", "property": "Bader charges", "method": {"name": "r²SCAN+U (U = 1.7 eV on Mn), with Bader's analysis of the density", "program": "our DFT code", "known_error": "In our tests on over 100 crystals, our DFT code's and VASP's mean charges of an element differed by 0.01 e in the median, and by about 0.3 e at most, in perchlorates, where our DFT code's match a calculation with all the electrons."}, "notes": ["Sites are numbered by element in the order of the structure's list, and are given only where an element's atoms differ by 0.05 e or more.", "A Bader charge is not an oxidation state: in a salt it's usually smaller, and in an alloy it also counts how the atoms share the space.", "Our own script averages the atoms' charges, and gives any maximum of the density on a bond between two like atoms of a non-metal or metalloid to those atoms.", "Electrons between the atoms, as in an electride, count as an atom's unless the density has a maximum there.", "The remaining notes are on the crystal's structure and ground state.", "r²SCAN+U can choose the wrong magnetic order, or give one to a crystal that really has none."], "caution": "The crystal's structure or ground state is in some doubt; see the notes after the results.", "values": {"mean_charges_e": {"Sr": 1.63, "Mn": 1.99, "Rh": 1.7, "O": -1.17}, "charges_of_unlike_sites_e": {"O1": -1.23, "O2": -1.15}, "mean_basin_volumes_Å3": {"Sr": 15.1, "Mn": 6.6, "Rh": 10.1, "O": 11.5}}, "structure": {"cell": {"a": 5.45, "c": 6.689}, "sites": [["Sr", "1a", 0, 0, 0], ["Sr", "2d", "1/3", "2/3", 0.3311], ["Mn", "2d", "1/3", "2/3", 0.8385], ["Rh", "1b", 0, 0, 0.5], ["O", "3e", 0.5, 0, 0], ["O", "6i", 0.1699, 0.8301, 0.6702]], "relaxed_in": "r²SCAN+U (U = 1.7 eV on Mn)", "starting_structure": "a calculated one from the Alexandria database"}, "ground_state": {"method": "r²SCAN+U", "program": "our DFT code", "energy_above_hull_meV_per_atom": 56, "magnetic_order": "ferromagnetic"}, "notes_on_the_results": {"notes": ["The remaining notes are on the crystal's structure and ground state.", "The crystal comes out as a metal with its U, which suits insulators: a U favours moments, and an order of charges or orbitals that would open a gap can be missed.", "The ground state leaves out spin–orbit coupling, which is strong on Rh, and can change or remove the moments, and with them the order and any gap."]}, "run_times": {"this_property": ["Our DFT code, r²SCAN+U single point with Bader charges (15 atoms, 486 k-points, spin-polarised): 25 s on 16 vCPUs (AMD EPYC)."]}}